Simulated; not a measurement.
{"formula": "CaAlSiN3", "space_group": "Cc", "property": "the gap in a hybrid whose share of exact exchange follows the crystal's screening", "method": {"name": "a dielectric-dependent hybrid, starting from the crystal as relaxed in r²SCAN", "program": "dft", "run_in": "DD-r²SCANH", "in_general": "DD-r²SCANH is r²SCAN with a share 1/ε∞ of exact exchange at every range. Elements beyond Ni bring spin–orbit coupling, except beside some lanthanides. Zero-point motion, narrowing wide gaps by up to 1 eV, is omitted. Allowing for both, over 39 solids (Riemelmoser et al., 2026, Nat. Commun. 17, 8323) its mean error was 0.1 eV for gaps under 4.5 eV and 0.4 above. HSE06 rivals it only below 2 eV. The DFT code gives the permittivity and the levels, and our own scripts find the band edges among them.", "caveats": ["This hybrid has no fitted number, but its authors chose r²SCAN as its base by agreement with measured band gaps, and this crystal may have been among those compared.", "Al and Si are usually mixed on one site. Here they are ordered, in Cc."]}, "notes": ["The DFT code calculated the crystal as relaxed in r²SCAN, with no atom moved, in the dielectric-dependent hybrid DD-r²SCANH, which here is r²SCAN with 22.7% exact exchange at every range."], "structure": {"cell": {"a": 9.85, "b": 5.648, "c": 5.041, "beta": 90.12}, "sites": [["Ca", "4a", 0, 0.1874, 0], ["Al", "4a", 0.1765, 0.3407, 0.4675], ["Si", "4a", 0.3278, 0.1569, 0.9725], ["N", "4a", -0.0051, 0.2535, 0.5072], ["N", "4a", 0.2164, 0.3604, 0.1046], ["N", "4a", 0.2921, 0.1157, 0.6307]], "relaxed_in": "r²SCAN", "starting_structure": "a guess, made by putting its elements into the structure of NaSi2N3 from the Materials Project"}, "values": {"band_gap_by_DD-r²SCANH_in_eV": 5.59, "excess_of_the_least_direct_gap_over_the_band_gap_by_DD-r²SCANH_in_eV": 0.03, "electronic_permittivity_by_r²SCAN": 4.4}, "notes_on_the_results": {"notes": ["That share is the inverse of the electronic permittivity, which by perturbation theory in r²SCAN is 4.40, the mean of the principal values 4.31, 4.39 and 4.49.", "Band gap in DD-r²SCANH, without spin–orbit coupling: 5.59 eV, indirect, from a point near k = (0, 0, 0.17) to Γ. At their nearest, the two edges' k-points lie 0.21 Å⁻¹ apart. The least direct gap is 5.62 eV, at Γ. Here k is in the reciprocal axes of the conventional cell."]}, "run_times": {"this_calculation": ["r²SCAN DFPT permittivity and Born charges with their ground state (12 atoms, 72 k-points, further k-points of its own for the field's response): 9 s on 16 vCPUs (Intel Xeon).", "r²SCAN-based global hybrid single point with band energies (12 atoms, 36 k-points, bands at 3 k-points): 51 s on 16 vCPUs (Intel Xeon).", "Together these used 16 vCPU-minutes."]}}